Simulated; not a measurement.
{"formula": "InVF2", "space_group": "R-3m", "property": "magnetocrystalline anisotropy and orbital moments", "method": {"name": "r²SCAN with spin–orbit coupling, by second variation with a local stand-in for r²SCAN's exchange–correlation kernel in the spins' response", "program": "dft", "known_error": "On 20 ferromagnetic metals in our tests, given their measured structures and orders, it had the measured easy direction for 15 and the anisotropy constant within a factor of two for 10, but another order can reverse its sign."}, "notes": ["These values belong to the calculated collinear order, which may well not be the real one, and another order would have others.", "The finest k-mesh has 2,304 points, with 90 empty bands and a smearing of 0.1 eV.", "The remaining notes are on the crystal's structure and ground state.", "r²SCAN+U+rVV10 can choose the wrong magnetic order, or give one to a crystal that really has none."], "caution": "The crystal's structure or ground state is in some doubt; see the notes after the results.", "values": {"anisotropy_constant_MJ_per_m3": null}, "structure": {"cell": {"a": 3.198, "c": 24.943}, "sites": [["In", "3a", 0, 0, 0], ["V", "3b", 0, 0, 0.5], ["F", "6c", 0, 0, 0.1276]], "relaxed_in": "r²SCAN+U+rVV10 (U = 1 eV on V)", "starting_structure": "a calculated one from the Alexandria database"}, "ground_state": {"method": "r²SCAN+U+rVV10", "program": "dft", "energy_above_hull_meV_per_atom": 211, "magnetic_order": "antiferromagnetic"}, "notes_on_the_results": {"notes": ["None of the figures below is given as a value, since it is an oxide or a halide that comes out as a metal, which is often false and then spoils the anisotropy.", "Spin–orbit coupling is added to the collinear state by second variation. In r²SCAN the spin moments within atomic spheres are V ±2.26 μB. This calculation leaves out the U, so its moments and gap differ from the ground state's.", "The easiest direction comes out as c. Spins along a cost 0.050 meV per magnetic atom more, and along [120], the hardest, 0.094. The barrier between the first two is K = 0.110 MJ/m³. The order has less symmetry than the crystal, and this is for the domain whose spins are reversed by the shortest step along [110] and kept by that along a.", "Orbital moments within atomic spheres, in second variation, with the spins along c and then along a, and positive where parallel to the atom's spin: V −0.028 and −0.024 μB.", "In the calculated order, spins are opposed in 2/3 of the V–V pairs at 3.20 Å. The real crystal's pattern can be another.", "The remaining notes are on the crystal's structure and ground state.", "The crystal's strongest bonds, judged by their lengths, formed layers before its relaxation, and now form a three-dimensional network.", "In its magnetic order, a distortion strains the crystal by up to 1.1%, which is averaged out in the structure that is given.", "The crystal comes out as a metal with its U, which suits insulators: a U favours moments, and an order of charges or orbitals that would open a gap can be missed."]}, "run_times": {"this_property": ["r²SCAN single point with force-theorem magnetic anisotropy, 2 runs (8 atoms, 288 k-points, spin-polarised): 40 s and 1.8 min (2,304-point k-mesh for the non-self-consistent bands) on 16 vCPUs (AMD EPYC).", "pymatgen, Ewald sums of magnetic dipoles: 1 s on 4 vCPUs (AMD EPYC).", "Together these used 39 vCPU-minutes."]}}